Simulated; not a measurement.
{"material": "amorphous Ti₀.₆Zn₀.₄O₁.₆ on GaN", "family": "amorphous insulators on GaN and silicon carbide", "design": {"channel": "GaN", "host": "Ti", "guest": "Zn", "share": 0.4, "nitrogen": 0}, "what": "one cell of amorphous Ti₀.₆Zn₀.₄O₁.₆", "formula": "Ti27Zn18O72", "method": "Quenched from the melt with the learned potential PET-MAD, which also gave the vibrations, and relaxed with its cell in r²SCAN (our DFT code). The gap with vibrations is from one snapshot, so its difference from the gap at rest is noisy. A gap is at Γ. It passes over one filled level for every 20 anions, and up to as many empty ones that are spread over fewer than ten atoms. The optical permittivity is from r²SCAN in VASP.", "check_against_measurements": {"summary": "Barriers for holes were compared with 18 photoemission values from three groups, mostly of simple oxides on GaN. A change of insulator within one group's values was 0.63 eV off, against 1.03 eV for predicting no change, but among the metal oxides alone it was hardly better than predicting no change. Barriers for electrons failed the same check (1.6 eV off, no better than no change), and oxynitrides, the interface's own dipole and the other properties are unchecked.", "properties": {"barrier for holes": {"bar": "missed, with an error in a change of 0.63 eV, where 0.5 was allowed and predicting no change gives 1.03", "least_change_taken_as_resolved": "0.65 eV"}}, "failed": {"barrier for electrons": "an error in a change of 1.63 eV, against a bar of 0.50 and 1.60 for predicting no change"}}, "caveats": ["The hybrid's gaps of these glasses can miss those of real films by about 2 eV either way. Silica's is 9.9 eV against a measured 8.9 (Afanas'ev and Stesmans, 2000), and MgO's barriers on GaN are 2.3 eV for holes and 0.1 for electrons, against a measured 1.2 and 2.8 (Supardan and colleagues, 2019)."], "caution": "Some of these results are doubtful; see the notes after them.", "quench_ps": 14.7, "partly_crystallised": false, "density_g_cm3": 4.031, "optical_permittivity_zz": 4.324, "gap_ev": {"r2scan": 3.485, "hse06": 4.679, "dielectric_dependent_pbe0": 5.261, "dielectric_dependent_pbe0_with_vibrations": 4.991}, "cations": {"Ti": {"anions_around": 5.296, "median_bond_angstrom": 1.92}, "Zn": {"anions_around": 4.111, "median_bond_angstrom": 1.975}}, "largest_force_left_ev_angstrom": 0.048, "structure_from_learned_potential": {"lattice_angstrom": [[11.423, 0.0, 0.0], [0.0, 11.423, 0.0], [0.0, 0.0, 11.423]], "sites_fractional": [["O", 0.213, 0.6484, 0.9677], ["O", 0.8887, 0.2107, 0.8076], ["O", 0.0061, 0.389, 0.7241], ["O", 0.1567, 0.1255, 0.7444], ["O", 0.8718, 0.6626, 0.8945], ["O", 0.0799, 0.6047, 0.7924], ["O", 0.1227, 0.771, 0.4476], ["Zn", 0.2081, 0.1322, 0.2203], ["O", 0.5544, 0.9468, 0.8017], ["O", 0.9654, 0.8119, 0.0423], ["O", 0.3765, 0.5291, 0.8399], ["O", 0.7478, 0.9281, 0.1933], ["O", 0.0281, 0.5739, 0.0596], ["O", 0.1469, 0.4164, 0.9488], ["Ti", 0.8615, 0.316, 0.2132], ["O", 0.3104, 0.2335, 0.8975], ["Zn", 0.6651, 0.7072, 0.5433], ["Ti", 0.5762, 0.2808, 0.6218], ["O", 0.5509, 0.1227, 0.3252], ["Zn", 0.106, 0.8583, 0.3028], ["O", 0.5329, 0.3178, 0.4699], ["Zn", 0.0604, 0.0665, 0.6198], ["Zn", 0.3976, 0.613, 0.6921], ["Ti", 0.2218, 0.095, 0.8815], ["Zn", 0.7679, 0.4436, 0.4489], ["O", 0.7005, 0.8336, 0.9393], ["Ti", 0.7632, 0.8465, 0.3462], ["O", 0.9028, 0.1164, 0.5709], ["O", 0.5108, 0.4184, 0.6852], ["Ti", 0.6834, 0.9794, 0.9018], ["Ti", 0.0841, 0.4, 0.1013], ["Ti", 0.0174, 0.6886, 0.9488], ["O", 0.7153, 0.7377, 0.7099], ["O", 0.0974, 0.0067, 0.2246], ["Zn", 0.703, 0.149, 0.4064], ["Zn", 0.4776, 0.741, 0.266], ["Ti", 0.2771, 0.8102, 0.9328], ["O", 0.5012, 0.7443, 0.6644], ["O", 0.8255, 0.5147, 0.6934], ["O", 0.0946, 0.2206, 0.539], ["Zn", 0.0776, 0.9335, 0.0655], ["O", 0.1133, 0.8173, 0.8627], ["Ti", 0.3689, 0.4931, 0.2293], ["O", 0.9838, 0.6892, 0.6166], ["O", 0.6431, 0.5418, 0.5], ["Ti", 0.4095, 0.3527, 0.795], ["O", 0.9346, 0.9112, 0.3722], ["O", 0.5928, 0.0446, 0.0385], ["O", 0.7057, 0.9772, 0.4186], ["Zn", 0.5036, 0.0354, 0.6675], ["Ti", 0.5646, 0.7782, 0.7973], ["Ti", 0.9767, 0.8125, 0.5061], ["Ti", 0.9556, 0.2726, 0.4779], ["O", 0.4316, 0.7545, 0.9122], ["O", 0.7948, 0.6941, 0.2221], ["O", 0.3437, 0.1042, 0.0894], ["O", 0.2384, 0.8339, 0.0828], ["Zn", 0.1441, 0.2895, 0.6819], ["O", 0.7689, 0.4272, 0.9008], ["O", 0.7753, 0.0112, 0.7728], ["Ti", 0.8493, 0.3669, 0.7777], ["Ti", 0.5061, 0.6199, 0.0043], ["O", 0.6432, 0.1236, 0.6021], ["O", 0.6041, 0.7915, 0.3853], ["O", 0.5025, 0.3305, 0.9397], ["O", 0.4405, 0.9109, 0.2675], ["Ti", 0.4934, 0.4923, 0.4551], ["Ti", 0.1997, 0.6551, 0.144], ["O", 0.9602, 0.2888, 0.0734], ["O", 0.2599, 0.3899, 0.7396], ["O", 0.2042, 0.4943, 0.1865], ["O", 0.8165, 0.0556, 0.0024], ["O", 0.9753, 0.4403, 0.2233], ["Zn", 0.9477, 0.1621, 0.9577], ["O", 0.2519, 0.7247, 0.6781], ["Ti", 0.4361, 0.2502, 0.3351], ["O", 0.4402, 0.3199, 0.1827], ["Zn", 0.9537, 0.0666, 0.3032], ["O", 0.3989, 0.5244, 0.0731], ["O", 0.4594, 0.209, 0.7089], ["Zn", 0.2321, 0.6505, 0.4988], ["O", 0.7863, 0.2752, 0.4694], ["O", 0.4567, 0.9712, 0.5223], ["O", 0.2038, 0.2789, 0.1228], ["Zn", 0.6753, 0.5684, 0.2227], ["O", 0.9833, 0.2389, 0.3261], ["Ti", 0.108, 0.76, 0.7123], ["O", 0.6069, 0.6213, 0.8657], ["O", 0.6278, 0.5052, 0.0699], ["Ti", 0.209, 0.5149, 0.8495], ["O", 0.0419, 0.9001, 0.6275], ["Ti", 0.791, 0.1357, 0.6806], ["O", 0.8094, 0.1471, 0.2544], ["O", 0.5176, 0.5533, 0.3024], ["O", 0.9383, 0.4375, 0.4932], ["O", 0.3647, 0.4076, 0.3695], ["O", 0.3023, 0.9587, 0.873], ["O", 0.0815, 0.7099, 0.2294], ["Ti", 0.758, 0.614, 0.7991], ["Ti", 0.6496, 0.3699, 0.0001], ["Zn", 0.7941, 0.7995, 0.0805], ["Ti", 0.352, 0.256, 0.0559], ["O", 0.8219, 0.7518, 0.4687], ["Ti", 0.0048, 0.5207, 0.6206], ["O", 0.144, 0.5229, 0.5631], ["O", 0.3124, 0.1667, 0.3447], ["Zn", 0.9398, 0.6076, 0.2126], ["O", 0.0932, 0.0752, 0.9758], ["O", 0.7214, 0.2643, 0.0952], ["O", 0.7251, 0.2989, 0.6971], ["Zn", 0.4623, 0.9935, 0.1296], ["Ti", 0.5339, 0.9603, 0.3933], ["O", 0.3894, 0.5889, 0.5211], ["O", 0.7588, 0.423, 0.2738], ["Ti", 0.7278, 0.0808, 0.1275], ["O", 0.5513, 0.7146, 0.1154], ["O", 0.3234, 0.6601, 0.2529]]}, "structure_after_r2scan": {"lattice_angstrom": [[11.337, 0.199, 0.215], [0.199, 11.104, 0.175], [0.215, 0.175, 11.86]], "sites_fractional": [["O", 0.2023, 0.6481, 0.967], ["O", 0.8835, 0.2067, 0.8212], ["O", 0.0026, 0.3783, 0.7182], ["O", 0.1627, 0.134, 0.7334], ["O", 0.8822, 0.6809, 0.8737], ["O", 0.0854, 0.5992, 0.7915], ["O", 0.1066, 0.7481, 0.435], ["Zn", 0.2234, 0.1101, 0.2263], ["O", 0.5598, 0.9436, 0.8066], ["O", 0.968, 0.8144, 0.0378], ["O", 0.3716, 0.5321, 0.8283], ["O", 0.7423, 0.9328, 0.2022], ["O", 0.0018, 0.5556, 0.045], ["O", 0.1571, 0.4038, 0.9526], ["Ti", 0.8797, 0.3159, 0.2218], ["O", 0.323, 0.2193, 0.9068], ["Zn", 0.6584, 0.7058, 0.5496], ["Ti", 0.5857, 0.2819, 0.6184], ["O", 0.5499, 0.132, 0.3283], ["Zn", 0.0966, 0.8425, 0.298], ["O", 0.5207, 0.3198, 0.4751], ["Zn", 0.0712, 0.0654, 0.622], ["Zn", 0.3924, 0.6118, 0.6807], ["Ti", 0.2196, 0.1003, 0.8678], ["Zn", 0.7688, 0.4456, 0.4421], ["O", 0.7028, 0.824, 0.9603], ["Ti", 0.7584, 0.8465, 0.3493], ["O", 0.9077, 0.1194, 0.5869], ["O", 0.522, 0.4191, 0.6912], ["Ti", 0.6829, 0.9707, 0.9119], ["Ti", 0.0919, 0.3942, 0.0976], ["Ti", 0.018, 0.6852, 0.9491], ["O", 0.713, 0.7436, 0.7099], ["O", 0.0993, 0.9981, 0.2202], ["Zn", 0.7054, 0.1555, 0.3936], ["Zn", 0.4686, 0.7427, 0.2851], ["Ti", 0.2724, 0.81, 0.9214], ["O", 0.4994, 0.7419, 0.6568], ["O", 0.8253, 0.5186, 0.6966], ["O", 0.0968, 0.2228, 0.5318], ["Zn", 0.0814, 0.9339, 0.0655], ["O", 0.1161, 0.8194, 0.8504], ["Ti", 0.371, 0.4884, 0.2229], ["O", 0.9828, 0.6841, 0.6186], ["O", 0.6381, 0.5419, 0.4945], ["Ti", 0.4176, 0.3513, 0.7973], ["O", 0.9298, 0.9045, 0.3675], ["O", 0.5924, 0.0391, 0.0409], ["O", 0.7007, 0.9811, 0.4198], ["Zn", 0.5047, 0.0352, 0.6748], ["Ti", 0.5602, 0.7761, 0.7848], ["Ti", 0.9692, 0.8057, 0.5049], ["Ti", 0.9491, 0.2635, 0.4854], ["O", 0.4293, 0.7574, 0.9045], ["O", 0.7992, 0.694, 0.2279], ["O", 0.363, 0.0899, 0.1082], ["O", 0.2459, 0.8378, 0.0702], ["Zn", 0.1598, 0.3043, 0.6536], ["O", 0.7646, 0.4379, 0.8988], ["O", 0.7849, 0.9999, 0.7891], ["Ti", 0.8461, 0.3641, 0.7805], ["Ti", 0.5202, 0.6613, 0.0182], ["O", 0.651, 0.1179, 0.6209], ["O", 0.6008, 0.7929, 0.39], ["O", 0.5001, 0.3417, 0.9442], ["O", 0.4281, 0.9195, 0.2913], ["Ti", 0.4937, 0.494, 0.4452], ["Ti", 0.2248, 0.6666, 0.1379], ["O", 0.9606, 0.2868, 0.0807], ["O", 0.264, 0.3801, 0.7449], ["O", 0.2177, 0.4932, 0.1659], ["O", 0.8159, 0.0528, 0.0079], ["O", 0.9946, 0.434, 0.2307], ["Zn", 0.9457, 0.1631, 0.9644], ["O", 0.2423, 0.7221, 0.6562], ["Ti", 0.4285, 0.2531, 0.3371], ["O", 0.4305, 0.3268, 0.1816], ["Zn", 0.9494, 0.0603, 0.2942], ["O", 0.4013, 0.5782, 0.0781], ["O", 0.4647, 0.2109, 0.7107], ["Zn", 0.2236, 0.635, 0.4953], ["O", 0.7711, 0.2728, 0.4786], ["O", 0.4574, 0.9859, 0.5322], ["O", 0.2048, 0.2626, 0.1254], ["Zn", 0.6824, 0.5687, 0.2249], ["O", 0.9755, 0.2282, 0.3372], ["Ti", 0.1016, 0.7591, 0.7086], ["O", 0.6084, 0.6299, 0.8702], ["O", 0.63, 0.5314, 0.0747], ["Ti", 0.2105, 0.5097, 0.8492], ["O", 0.0415, 0.8973, 0.6133], ["Ti", 0.7931, 0.1286, 0.6968], ["O", 0.8076, 0.1522, 0.2444], ["O", 0.521, 0.5567, 0.2951], ["O", 0.9319, 0.434, 0.4951], ["O", 0.3599, 0.4179, 0.3647], ["O", 0.3022, 0.96, 0.8586], ["O", 0.0861, 0.705, 0.2056], ["Ti", 0.7636, 0.6197, 0.804], ["Ti", 0.642, 0.3888, 0.0003], ["Zn", 0.802, 0.8106, 0.093], ["Ti", 0.3555, 0.2402, 0.0584], ["O", 0.8164, 0.748, 0.4743], ["Ti", 0.9972, 0.5114, 0.6173], ["O", 0.1436, 0.4989, 0.5646], ["O", 0.3061, 0.1694, 0.3487], ["Zn", 0.9474, 0.604, 0.203], ["O", 0.0961, 0.0757, 0.969], ["O", 0.7001, 0.2679, 0.0846], ["O", 0.7293, 0.2982, 0.7012], ["Zn", 0.4722, 0.9495, 0.1318], ["Ti", 0.5269, 0.9671, 0.4012], ["O", 0.3871, 0.5867, 0.5176], ["O", 0.7652, 0.4206, 0.2748], ["Ti", 0.7198, 0.0895, 0.1231], ["O", 0.526, 0.775, 0.1223], ["O", 0.3155, 0.6638, 0.2645]]}, "notes_on_the_results": {"known_limit": "Against 12 measured cases on GaN and SiC, ten of this method's conduction edges were within about 0.8 eV, as often high as low. MgO's was about 3 eV too low, and that of an oxide of Al and Ti 1.5 eV too high. So a change in the barrier for electrons between insulators was no better than predicting none. "}, "run_times": ["r²SCAN and HSE06 on the channel's crystal in our DFT code (4 atoms): 11 s on 16 vCPUs (Intel Xeon).", "melt, quench and vibrations of the glass with PET-MAD, 6 runs (117 atoms): 964 to 1,126 s each on 4 vCPUs (Intel Xeon).", "r²SCAN relaxation of the glass in our DFT code, 6 runs (117 atoms): 205 to 996 s each on 16 vCPUs (AMD EPYC, Intel Xeon).", "levels of the glass in our DFT code, once with HSE06 and twice with dielectric-dependent PBE0, 6 runs (117 atoms): 366 to 647 s each on 16 vCPUs (AMD EPYC, Intel Xeon).", "melt and quench of the insulator on the channel with PET-MAD, 10 runs (294 atoms): 1,125 to 1,702 s each on 16 vCPUs (AMD EPYC).", "r²SCAN relaxation of the stack in our DFT code, 10 runs (384 atoms): 372 to 814 s each on 16 vCPUs (AMD EPYC, Intel Xeon)."]}